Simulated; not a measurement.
{"formula": "HfTi5Zn4", "space_group": "P4/mmm", "property": "electric field gradients and quadrupole couplings", "method": {"name": "r²SCAN", "program": "dft", "known_error": "In our tests on 74 crystals, 83 quadrupole couplings of various elements lay typically 10% from the measured ones, and within 25% four times in five, though small ones can be far off."}, "notes": ["The gradients are for atoms at rest. Vzz is the tensor's principal value of largest size. A coupling is the size of eQVzz/h, for the isotope's tabulated quadrupole moment Q (Stone, IAEA, INDC(NDS)-0833, 2021). A site's number counts its element's sites in the structure's order.", "Spin–orbit coupling is left out, which can move the gradients at and beside Hf. In our tests it moved some heavy elements' by next to nothing, and Bi's in Bi₂Se₃ by over half."], "caution": "Some of these results are doubtful; see the notes after them.", "structure": {"cell": {"a": 3.104, "c": 16.79}, "sites": [["Hf", "1a", 0, 0, 0], ["Ti", "1d", 0.5, 0.5, 0.5], ["Ti", "2h", 0.5, 0.5, 0.1207], ["Ti", "2h", 0.5, 0.5, 0.3122], ["Zn", "2g", 0, 0, 0.2173], ["Zn", "2g", 0, 0, 0.4064]], "relaxed_in": "r²SCAN", "starting_structure": "a calculated one from the Alexandria database"}, "values": {"sites": {"Hf": {"Vzz_1e21_V_per_m2": -4.57, "asymmetry": 0.0, "isotope": "177Hf", "quadrupole_coupling_size_MHz": 373, "highest_NQR_line_MHz": 79.8}, "Ti1": {"Vzz_1e21_V_per_m2": 0.2, "asymmetry": 0.0, "isotope": "49Ti", "quadrupole_coupling_size_MHz": 1.21, "highest_NQR_line_MHz": 0.258}, "Ti2": {"Vzz_1e21_V_per_m2": 1.07, "asymmetry": 0.0, "isotope": "49Ti", "quadrupole_coupling_size_MHz": 6.41, "highest_NQR_line_MHz": 1.37}, "Ti3": {"Vzz_1e21_V_per_m2": 0.32, "asymmetry": 0.0, "isotope": "49Ti", "quadrupole_coupling_size_MHz": 1.93, "highest_NQR_line_MHz": 0.413}, "Zn1": {"Vzz_1e21_V_per_m2": -0.79, "asymmetry": 0.0, "Vzz_axis": "along c", "isotope": "67Zn", "quadrupole_coupling_size_MHz": 2.33, "highest_NQR_line_MHz": 0.699}, "Zn2": {"Vzz_1e21_V_per_m2": 0.04}}}, "ground_state": {"method": "r²SCAN", "program": "dft", "energy_above_hull_meV_per_atom": 47, "magnetic_order": "none"}, "notes_on_the_results": {"notes": ["At Hf, Ti1, Ti2 and Ti3, a coarser mesh of k-points may change the gradient by up to a quarter, or by 0.04 × 10²¹ V/m² where it is small.", "At Zn2 the asymmetry comes out as 0.00, with Vzz along c, and 67Zn's coupling and highest NQR line as 0.117 and 0.035 MHz. Only Vzz is given as a value, and it shows only that the gradient is near zero, since in a metal so small a one may be mostly the k-mesh's noise."]}, "run_times": {"this_property": ["r²SCAN single point with electric field gradients (10 atoms, 2,646 k-points): 28 s on 16 vCPUs (AMD EPYC).", "r²SCAN single point with electric field gradients (10 atoms, 1,200 k-points): 51 s on 4 vCPUs (AMD EPYC).", "Together these used 11 vCPU-minutes."]}}